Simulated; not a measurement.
{"formula": "K3YSb2O6", "space_group": "P-3m1", "property": "Bader charges", "method": {"name": "r²SCAN, with Bader's analysis of the density", "program": "our DFT code", "known_error": "In our tests on over 100 crystals, our DFT code's and VASP's mean charges of an element differed by 0.01 e in the median, and by about 0.3 e at most, in perchlorates, where our DFT code's match a calculation with all the electrons."}, "notes": ["A Bader charge is not an oxidation state: in a salt it's usually smaller, and in an alloy it also counts how the atoms share the space.", "Our own script averages the atoms' charges, and gives any maximum of the density on a bond between two like atoms of a non-metal or metalloid to those atoms.", "The values leave out spin–orbit coupling.", "The remaining notes are on the crystal's structure and ground state.", "The gap in r²SCAN is typically 20 to 30% too narrow, by our tests."], "values": {"mean_charges_e": {"K": 0.84, "Y": 2.28, "Sb": 1.73, "O": -1.37}, "mean_basin_volumes_Å3": {"K": 19.3, "Y": 12.4, "Sb": 26.3, "O": 16.9}}, "structure": {"cell": {"a": 6.045, "c": 7.094}, "sites": [["K", "1a", 0, 0, 0], ["K", "2d", "1/3", "2/3", 0.3549], ["Y", "1b", 0, 0, 0.5], ["Sb", "2d", "1/3", "2/3", 0.8236], ["O", "6i", 0.1726, 0.8274, 0.6902]], "relaxed_in": "r²SCAN", "starting_structure": "a calculated one from the Alexandria database"}, "ground_state": {"method": "r²SCAN", "program": "our DFT code", "energy_above_hull_meV_per_atom": 0, "magnetic_order": "none"}, "run_times": {"this_property": ["Our DFT code, r²SCAN single point with Bader charges (12 atoms, 180 k-points): 14 s on 4 vCPUs (Intel Xeon)."]}}